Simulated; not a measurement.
{"formula": "C12H10Cl2NNaO5", "space_group": "P-1", "property": "relaxed structure and formation energy", "method": {"name": "r²SCAN+rVV10", "program": "dft", "known_error": "On molecular and organic crystals with hydrogen in our tests, none with a Hubbard U, it put 14 formation energies 0.1 eV per atom below their measured enthalpies, and made volumes 5% too small, on average. Its competing phases and elements may have used one too. Put on one zero, their energies agreed within 0.13 meV per atom in nine of ten, but about one magnetic run in fifty ended in another state."}, "notes": ["The hull is built from a list of measured and predicted phases of these elements, in the same method. Most of those were relaxed by a learned potential and then loosely by DFT, which in a few left the potential's cell as it was.", "The formation energy leaves out zero-point energy, which matters with so much hydrogen, and in our tests those of compounds rich in N–H bonds lay 0.06 to 0.19 eV per atom below their measured enthalpies.", "An organic compound can lie far above the hull and still keep, since its bonds change only over high barriers.", "The groups are judged by their atoms' distances, and leave out bonds to metals.", "A label such as C1 counts that element's sites, in the structure's order.", "Our list of phases has no other structure of this formula, so none was compared.", "The gap in r²SCAN+rVV10 is typically 20 to 30% too narrow, by our tests."], "values": {"formation_energy_eV_per_atom": -0.45, "energy_above_hull_meV_per_atom": 269, "cohesive_energy_eV_per_atom": 4.92, "band_gap_eV": 1.4, "gap_is_direct": false, "least_direct_gap_eV": 1.58, "density_g_per_cm3": 1.77, "volume_Å3_per_atom": 10.38, "magnetic_order": "none", "covalent_groups_of_non_metals_per_formula_unit": {"C6H8N": 1, "C6Cl2O4": 1, "H2O": 1}, "dimensions_of_bonding": 1, "is_polar": false, "nearest_neighbours_Å": {"O–H": 0.98, "N–H": 1.05, "C–H": 1.08, "C–O": 1.24, "C–N": 1.34, "C–C": 1.37, "C–Cl": 1.74, "Na–O": 2.28}, "neighbours": {"Na": "5 O at 2.28 to 2.36 Å [distorted NaO₅ square pyramid]", "C1": "1 N at 1.35 Å and 2 C at 1.39 and 1.48 Å", "C2, C4, C7 and C8": "1 O at 1.24 to 1.25 Å and 2 C at 1.39 to 1.55 Å", "C3": "1 H at 1.08 Å, 1 N at 1.34 Å and 1 C at 1.37 Å (N–C–C 120°)", "C5": "3 H at 1.09 Å and 1 C at 1.48 Å", "C6, C10 and C12": "1 H at 1.08 Å and 2 C at 1.37 to 1.39 Å (C–C–C 118 to 120°)", "C9 and C11": "2 C at 1.39 to 1.41 Å (124° apart) and 1 Cl at 1.74 Å", "O1, O2, O3 and O4": "1 C at 1.24 to 1.25 Å and 1 Na at 2.28 to 2.31 Å", "O5": "2 H at 0.98 Å (103° apart) and 1 Na at 2.36 Å", "N": "1 H at 1.05 Å and 2 C at 1.34 and 1.35 Å (C–N–C 123°)", "H1, H2, H3, H4, H5, H7 and H10": "1 C at 1.08 to 1.09 Å", "H6": "1 N at 1.05 Å, facing 1 O at 1.70 Å (N–H···O 174°)", "H8": "1 O at 0.98 Å, facing 1 O at 1.74 Å (O–H···O 159°)", "H9": "1 O at 0.98 Å, facing 1 O at 1.82 Å (O–H···O 153°)", "Cl1 and Cl2": "1 C at 1.74 Å"}, "lowest_mixture_of_other_formulas": [{"formula": "C", "share_of_atoms": 0.355}, {"formula": "H2O", "space_group": "R-3", "share_of_atoms": 0.29, "formation_energy_eV_per_atom": -1.067, "structure_is_from": "the Materials Project"}, {"formula": "NH4Cl", "space_group": "P-43m", "share_of_atoms": 0.194, "formation_energy_eV_per_atom": -0.706, "structure_is_from": "the Materials Project"}, {"formula": "CO2", "space_group": "Pa-3", "share_of_atoms": 0.097, "formation_energy_eV_per_atom": -1.384, "structure_is_from": "the Materials Project"}, {"formula": "NaCl", "space_group": "Fm-3m", "share_of_atoms": 0.065, "formation_energy_eV_per_atom": -2.147, "structure_is_from": "the Materials Project"}], "energy_above_that_mixture_meV_per_atom": 269}, "structure": {"cell": {"a": 4.877, "b": 8.141, "c": 16.332, "alpha": 87.16, "beta": 83.53, "gamma": 90.41}, "sites": [["Na", "2i", 0.2082, 0.0337, 0.2433], ["C", "2i", -0.0095, 0.4412, 0.6941], ["C", "2i", 0.0397, 0.9166, 0.923], ["C", "2i", 0.0511, 0.5054, 0.1636], ["C", "2i", 0.0609, 0.9319, 0.5798], ["C", "2i", 0.1084, 0.5165, 0.3866], ["C", "2i", 0.1547, 0.3857, 0.8503], ["C", "2i", 0.1669, 0.9416, 0.0639], ["C", "2i", 0.1659, 0.9382, 0.4282], ["C", "2i", 0.1862, 0.8656, 0.988], ["C", "2i", 0.1959, 0.3284, 0.706], ["C", "2i", 0.2083, 0.8783, 0.5081], ["C", "2i", 0.2779, 0.3011, 0.7841], ["O", "2i", 0.0603, 0.8569, 0.8533], ["O", "2i", 0.0961, 0.8816, 0.6517], ["O", "2i", 0.3011, 0.9026, 0.1219], ["O", "2i", 0.2964, 0.8943, 0.3632], ["O", "2i", 0.4734, 0.7506, 0.747], ["N", "2i", 0.1263, 0.4812, 0.2399], ["H", "2i", -0.0017, 0.4108, 0.5658], ["H", "2i", 0.0711, 0.386, 0.4031], ["H", "2i", 0.1594, 0.434, 0.1165], ["H", "2i", 0.2165, 0.3655, 0.9114], ["H", "2i", 0.3294, 0.541, 0.3841], ["H", "2i", 0.2831, 0.3972, 0.2483], ["H", "2i", 0.2926, 0.2632, 0.6543], ["H", "2i", 0.3371, 0.7694, 0.7948], ["H", "2i", 0.3746, 0.7828, 0.6996], ["H", "2i", 0.4385, 0.2146, 0.7949], ["Cl", "2i", 0.41, 0.701, 0.9739], ["Cl", "2i", 0.4662, 0.7347, 0.5191]], "relaxed_in": "r²SCAN+rVV10", "before_relaxation": {"source": "a measured one from the Crystallography Open Database", "space_group": "P-1", "cell": {"a": 4.96, "b": 8.499, "c": 16.415, "alpha": 88.14, "beta": 84.82, "gamma": 88.07}, "sites": [["Na", "2i", 0.1998, 0.0367, 0.2451], ["C", "2i", 0.0079, 0.4458, 0.6967], ["C", "2i", 0.046, 0.918, 0.9232], ["C", "2i", 0.058, 0.4973, 0.1631], ["C", "2i", 0.0642, 0.9307, 0.5784], ["C", "2i", 0.0754, 0.5166, 0.3866], ["C", "2i", 0.1372, 0.3955, 0.8551], ["C", "2i", 0.1603, 0.9426, 0.0653], ["C", "2i", 0.1632, 0.9413, 0.4284], ["C", "2i", 0.1881, 0.8692, 0.9893], ["C", "2i", 0.2065, 0.3358, 0.7136], ["C", "2i", 0.2105, 0.8817, 0.5072], ["C", "2i", 0.2703, 0.3119, 0.7928], ["O", "2i", 0.0698, 0.858, 0.8542], ["O", "2i", 0.0992, 0.8787, 0.6492], ["O", "2i", 0.2872, 0.9032, 0.1247], ["O", "2i", 0.2885, 0.8985, 0.3639], ["O", "2i", 0.4845, 0.757, 0.7464], ["N", "2i", 0.1168, 0.4754, 0.2411], ["H", "2i", 0.032, 0.431, 0.574], ["H", "2i", 0.039, 0.414, 0.402], ["H", "2i", 0.163, 0.434, 0.1239], ["H", "2i", 0.165, 0.385, 0.91], ["H", "2i", 0.244, 0.548, 0.393], ["H", "2i", 0.252, 0.407, 0.2523], ["H", "2i", 0.295, 0.283, 0.6724], ["H", "2i", 0.37, 0.774, 0.7913], ["H", "2i", 0.395, 0.779, 0.7013], ["H", "2i", 0.409, 0.236, 0.805], ["Cl", "2i", 0.4158, 0.7098, 0.9774], ["Cl", "2i", 0.4713, 0.7419, 0.5158]]}}, "measured": ["Measured at an unlisted temperature: a = 4.960 Å, b = 8.499 Å, c = 16.415 Å, α = 88.14°, β = 84.82° and γ = 88.07° (CrystEngComm, 2010; COD 7211522). The relaxed volume is 6.5% smaller. In the measured cell, the relaxed fractional coordinates put every atom but H within 0.18 Å of its measured place, and every H within 0.44 Å. A measured place of H is often rough, above all where it was found with X-rays, which hardly see H and put it too near the atom that it is bonded to."], "notes_on_the_results": {"notes": ["DFT reaches this structure both by itself and after a learned potential has taken the relaxation's first steps. No distortion of lower symmetry was looked for, except any that an order of spins or orbitals brings, so the crystal may be unstable against one.", "Its volume ends 7% smaller than in the measured structure from which it began. The calculation leaves out thermal and zero-point expansion.", "The strongest bonds, judged by their lengths, form chains and separate C₆H₈N groups, and the shortest contact between those is O–H at 1.70 Å. Between atoms other than H it is O–O at 2.68 Å.", "The formation energy is relative to bcc Na, graphite, O₂ molecules, N₂ molecules, H₂ molecules and Cl₂ molecules.", "No moments survive from a start with parallel spins.", "The band gap is indirect, from the zone-boundary point k = (0.5, 0, 0) to Γ. The least direct gap lies at the zone-boundary point k = (0.5, 0, 0). Here k is in the reciprocal axes of the conventional cell."]}, "run_times": {"relaxation_and_ground_state": ["The learned potential PET-MAD, first guess at the structure, which DFT may not use (62 atoms): 38 s on 4 vCPUs (AMD EPYC).", "r²SCAN+rVV10 single point, 2 runs (62 atoms, spin-polarised): 18 s (16 k-points) and 28 s (18 k-points) on 16 vCPUs (AMD EPYC).", "r²SCAN+rVV10 relaxation, 4 runs (62 atoms): from 19 s (16 k-points, 2 steps) to 46 s (16 k-points, 14 steps) on 16 vCPUs (AMD EPYC), summing to 2.2 min.", "r²SCAN+rVV10 single point with band energies, 3 runs (62 atoms, 16 k-points): from 13 s (bands at 15 k-points) to 51 s (bands at 67 k-points) on 16 vCPUs (AMD EPYC), summing to 89 s.", "Together these used 74 vCPU-minutes."]}}